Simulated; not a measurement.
{"material": "Hf0.5Zr0.5O2 with La on 12.5% of the cation sites and F on 6.25% of the anion sites, stress-free", "series": ["Hf0.5Zr0.5O2 with 4 X on cation sites and 4 F on anion sites, in a cell of 32 formula units, stress-free: the element X changes", "Hf0.5Zr0.5O2 with n La on cation sites and n F on anion sites, in a cell of 32 formula units, stress-free: the number n changes", "Fluorite oxides with 4 La on cation sites and 4 F on anion sites, in a cell of 32 formula units, stress-free: the host changes"], "method": "Plane-wave PAW DFT in our DFT code, with static nuclei, in a neutral periodic cell of 32 formula units, Hf14Zr14La4O60F4. Structures were searched with the learned potential PET-MAD, which also proposed the steps, and relaxed on r²SCAN+rVV10's forces at the k-point (¼, ¼, ¼). Values in r²SCAN, PBEsol and LDA are each relaxed again in that functional, on its own lattice, and HSE06's are single points on the r²SCAN+rVV10 structures. Energies, gaps and charges are taken on four k-points that include Γ, after a search for lower electronic states, which also tries spin in the main method, and in the others if the gap is narrow. A gap is between the last filled and the first empty level there, a defect's included. The smooth cutoff is centred at 570 eV, or 510 eV in HSE06. The cell's edges are free and its angles held. The polar phase's long axis is a, its polar and spacer layers alternate along b, and its polar axis is c. Space groups are those of the pure oxides. The starting state was tested for a plateau by relaxing its atoms further, towards 0.001 eV/Å, and then its cell if they moved, and any fall of over 0.5 meV per formula unit was kept. The reversed states and any minimum on a route weren't tested so. The cations are in one fixed quasi-random arrangement. Coordinations are Hoppe's effective ones, with their weighted bond lengths. The dopants' and vacancies' sites aren't searched again in the reversed state, so it can differ in energy. Uniform reversal is a climbing elastic band on which the rows of anions along c are held in step, as is the ions' net shift along a and b. The atoms are otherwise free. A barrier is its top over the starting state. That top wasn't tested for a second unstable direction, so a lower way may lie beside it. The polarisation is half the charge that a reversal moves along c, by Berry phases. Those phases, and the images' and the reversed state's energies, are at (¼, ¼, ¼). The steepest slope is the field along c at which the band's own path would run downhill throughout. Nothing is relaxed in a field, so it only estimates the intrinsic coercive field. Real films switch by nuclei and moving walls, at lower fields. The free path holds no atoms, and its barrier depends on the cell's size. It was searched with PET-MAD, on which its way between the saddles rests. The other methods have only the saddle that is highest in the main one.", "known_errors": ["The checks against measurements give mean differences, for r²SCAN+rVV10 unless another method is named. Our marks were set beforehand. A value's is in brackets, and changes between compositions or stresses have to be within 50% of their size, with 80% going the right way.", "The polarisation by the tetragonal route, against spontaneous ones inferred from Y-doped HfO2 films: 12% off on 3 values (mark 20%). This met our marks.", "That polarisation, against √3 times the remanent one of (111) HfO2 films with Ce, Y or Zr: 2.1 times as large on 5 values (mark 20%); the changes are 46% off; 2 of 2 go the right way. This missed our marks. A remanent value counts only the part of a film that is polar and switches.", "The steepest slope of a uniform reversal's energy against its polarisation, on the route where it's least, against the coercive fields along c of (111) HfO2 films with Ce, Y or Zr: 7.7 times as large on 5 values (mark 50%). This missed our marks. Films switch by nuclei and moving walls.", "Barriers have no measured values. Other dopants weren't checked, nor the effects of vacancies or strain.", "VASP's r²SCAN+rVV10 differs by 4% on 22 barriers (of 74 meV per formula unit on average).", "In undoped crystals, on 24 barriers (of 106 meV per formula unit on average), the differences from the RPA are 5% for r²SCAN+rVV10, 7% for r²SCAN, 5% for PBEsol, 9% for LDA and 12% for HSE06.", "The free path is searched twice, the second time harder, and the lower sound one is kept. ", "Our DFT code warns that the Berry phases' mesh is coarse, but 2×2×4 k-points changed 15 polarisations by 0.3% at most.", "Another quasi-random arrangement of the dopants changed 48 uniform barriers by 11% on average, and 37 meV per formula unit at most."], "starting_state": {"r²SCAN+rVV10": {"a_b_c_A": [5.327, 5.122, 5.17], "volume_per_cation_site_A3": 35.27, "by_element": {"La": {"coordination": 7.1, "bond_A": 2.403, "bader_charge_e": 2.17}, "Hf": {"coordination": 6.6, "bond_A": 2.133, "bader_charge_e": 2.73}, "Zr": {"coordination": 6.6, "bond_A": 2.145, "bader_charge_e": 2.69}, "O": {"coordination": 3.3, "bond_A": 2.149, "bader_charge_e": -1.35}, "F": {"coordination": 2.6, "bond_A": 2.218, "bader_charge_e": -0.81}}, "mean_anion_shifts_from_fluorite_A": {"tetragonal_along_a": 0.342, "polar_along_c": 0.254, "antipolar_along_c": 0.256}}, "gap_eV": {"r²SCAN+rVV10": 4.46, "HSE06": 5.59}}, "uniform_reversal": {"by the tetragonal structure": {"motion": "The threefold oxygens go back through their fluorite sites, and the same layers end polar.", "barrier_meV_per_formula_unit": {"r²SCAN+rVV10": 47.3, "r²SCAN": 44.1, "PBEsol": 43.8, "LDA": 43.3, "HSE06": 44.3}, "polarisation_uC_per_cm2": {"r²SCAN+rVV10": 41.0, "r²SCAN": 38.5, "PBEsol": 41.1, "LDA": 42.6}, "steepest_slope_as_a_field_there_and_back_MV_per_cm": {"r²SCAN+rVV10": [12.0, 6.0], "r²SCAN": [11.7, 5.2], "PBEsol": [10.9, 6.0], "LDA": [9.3, 7.4]}, "reversed_state's_energy_meV_per_formula_unit": {"r²SCAN+rVV10": 31.0, "r²SCAN": 29.1, "PBEsol": 29.4, "LDA": 31.0}, "r²SCAN+rVV10": {"tetragonal_minimum": "a distorted one, in which only 54% of the Hf and Zr that could have eight bonds keep them", "anions'_mean_travel_against_the_cations_A": 0.493, "effective_charge_of_an_anion_over_that_travel_e": -1.83, "images": {"charge_switched_uC_per_cm2": [0.0, 6.1, 12.7, 19.7, 26.4, 35.6, 42.9, 49.9, 57.1, 62.6, 69.9, 76.2, 82.0], "energy_meV_per_formula_unit": [0.0, 8.2, 25.1, 39.3, 43.7, 37.2, 29.9, 35.5, 44.5, 47.1, 41.9, 34.4, 31.0], "largest_force_left_eV_per_A": 0.03}}, "top": {"r²SCAN+rVV10": {"a_b_c_A": [5.319, 5.138, 5.18], "volume_per_cation_site_A3": 35.4, "by_element": {"La": {"coordination": 7.4, "bond_A": 2.412, "bader_charge_e": 2.16}, "Hf": {"coordination": 6.2, "bond_A": 2.117, "bader_charge_e": 2.73}, "Zr": {"coordination": 6.4, "bond_A": 2.142, "bader_charge_e": 2.69}, "O": {"coordination": 3.1, "bond_A": 2.144, "bader_charge_e": -1.35}, "F": {"coordination": 2.7, "bond_A": 2.232, "bader_charge_e": -0.81}}, "mean_anion_shifts_from_fluorite_A": {"tetragonal_along_a": 0.303, "polar_along_c": -0.116, "antipolar_along_c": -0.129}}, "gap_eV": {"r²SCAN+rVV10": 4.63, "HSE06": 5.79}}}, "with the layers changing roles": {"motion": "The spacer layers turn polar as the polar ones turn into spacers. Halfway is the Pbcn structure, or the tetragonal one where the antipolar shift vanishes.", "no_band_to_a_reversed_state": "In r²SCAN+rVV10 the reversed state relaxed to another variant of the polar phase. It ended 0.18 Å rms from the pure polar phase, with 0 atoms over 0.7 Å from its sites, and 10% of the way to another variant of it."}, "across the cation planes": {"motion": "The threefold oxygens go on through a plane of cations, by the Pbcm structure. That moves charge the opposite way to the other two routes.", "barrier_meV_per_formula_unit": {"r²SCAN+rVV10": 147.3, "r²SCAN": 157.0, "PBEsol": 147.6, "LDA": 148.3, "HSE06": 175.3}, "polarisation_uC_per_cm2": {"r²SCAN+rVV10": 67.3, "r²SCAN": 68.5, "PBEsol": 67.7, "LDA": 68.1}, "steepest_slope_as_a_field_there_and_back_MV_per_cm": {"r²SCAN+rVV10": [15.5, 14.2], "r²SCAN": [16.1, 14.9], "PBEsol": [16.1, 14.8], "LDA": [17.3, 15.2]}, "reversed_state's_energy_meV_per_formula_unit": {"r²SCAN+rVV10": 19.0, "r²SCAN": 18.9, "PBEsol": 17.6, "LDA": 18.6}, "r²SCAN+rVV10": {"anions'_mean_travel_against_the_cations_A": 0.778, "effective_charge_of_an_anion_over_that_travel_e": -1.9, "images": {"charge_switched_uC_per_cm2": [0.0, 7.5, 30.9, 48.1, 67.1, 85.6, 102.4, 116.6, 127.1, 134.6], "energy_meV_per_formula_unit": [0.0, 9.2, 37.9, 84.9, 130.7, 147.0, 134.3, 96.5, 52.2, 26.2, 19.0], "largest_force_left_eV_per_A": 0.04}}, "top": {"r²SCAN+rVV10": {"a_b_c_A": [5.329, 5.051, 5.147], "volume_per_cation_site_A3": 34.64, "by_element": {"La": {"coordination": 7.1, "bond_A": 2.417, "bader_charge_e": 2.16}, "Hf": {"coordination": 6.1, "bond_A": 2.113, "bader_charge_e": 2.71}, "Zr": {"coordination": 6.2, "bond_A": 2.134, "bader_charge_e": 2.67}, "O": {"coordination": 3.0, "bond_A": 2.127, "bader_charge_e": -1.34}, "F": {"coordination": 2.4, "bond_A": 2.22, "bader_charge_e": -0.82}}, "mean_anion_shifts_from_fluorite_A": {"tetragonal_along_a": 0.363, "polar_along_c": 0.644, "antipolar_along_c": 0.644}}, "gap_eV": {"r²SCAN+rVV10": 4.2, "HSE06": 5.28}}}}, "easiest_uniform_route": {"r²SCAN+rVV10": "by the tetragonal structure", "r²SCAN": "by the tetragonal structure", "PBEsol": "by the tetragonal structure", "LDA": "by the tetragonal structure", "HSE06": "by the tetragonal structure"}, "lowest_free_path_found": {"search": "PET-MAD relaxed 8 paths, towards 2 reversed states. The one that was kept, by its r²SCAN+rVV10 top, began as the route by the tetragonal structure, taken as a moving front. It has 3 high summits in PET-MAD, of which r²SCAN+rVV10 refined 1.", "barrier_meV_per_formula_unit": {"r²SCAN+rVV10": 39.7, "r²SCAN": 37.7, "PBEsol": 36.8, "LDA": 36.1, "HSE06": 36.7}, "r²SCAN+rVV10": {"barrier_eV_per_cell": 1.27, "barrier_over_the_lowest_uniform_one": 0.84, "rows_of_oxygen_at_the_top": {"under a fifth of the way": 0, "on their way": 5, "over four fifths of the way": 3}}, "top": {"r²SCAN+rVV10": {"a_b_c_A": [5.322, 5.132, 5.184], "volume_per_cation_site_A3": 35.4, "by_element": {"La": {"coordination": 7.5, "bond_A": 2.417, "bader_charge_e": 2.17}, "Hf": {"coordination": 6.3, "bond_A": 2.123, "bader_charge_e": 2.73}, "Zr": {"coordination": 6.4, "bond_A": 2.14, "bader_charge_e": 2.69}, "O": {"coordination": 3.1, "bond_A": 2.146, "bader_charge_e": -1.35}, "F": {"coordination": 2.7, "bond_A": 2.224, "bader_charge_e": -0.81}}, "mean_anion_shifts_from_fluorite_A": {"tetragonal_along_a": 0.309, "polar_along_c": -0.127, "antipolar_along_c": -0.128}}, "gap_eV": {"r²SCAN+rVV10": 4.51, "HSE06": 5.67}}}, "changes": {"from": "Hf0.5Zr0.5O2, stress-free", "the barrier to uniform reversal by the tetragonal structure, in meV per formula unit": {"r²SCAN+rVV10": -14.9, "r²SCAN": -17.0, "PBEsol": -15.4, "LDA": -13.6, "HSE06": -15.1, "methods_agree_on_the_sign": "yes"}, "the barrier to uniform reversal across the cation planes, in meV per formula unit": {"r²SCAN+rVV10": -0.9, "r²SCAN": -4.8, "PBEsol": -4.8, "LDA": 0.0, "HSE06": -6.2, "methods_agree_on_the_sign": "too close to tell"}, "the barrier on the lowest free path found, in meV per formula unit": {"methods_agree_on_the_sign": "yes", "note": "The two paths lead to different reversed states, by different routes, which the methods can rank differently."}, "the polarisation that reverses by the tetragonal structure, in μC/cm²": {"r²SCAN+rVV10": -12.8, "r²SCAN": -13.5, "PBEsol": -13.4, "LDA": -14.1, "methods_agree_on_the_sign": "yes"}, "the polarisation that reverses across the cation planes, in μC/cm²": {"r²SCAN+rVV10": 0.0, "r²SCAN": 0.0, "PBEsol": 0.7, "LDA": 1.4, "methods_agree_on_the_sign": "too close to tell"}}, "r²SCAN+rVV10_structure_at_the_top_by_the_tetragonal_structure": {"cell_A": [[10.638, 0.0, 0.0], [0.0, 10.277, 0.0], [0.0, 0.0, 10.361]], "fractional_positions": {"La": "0.9881 0.0067 0.0184; 0.2489 0.5141 0.2682; 0.4969 0.4939 0.5183; 0.5028 0.7545 0.7629", "Hf": "0.9994 0.0047 0.5277; 0.0031 0.2581 0.7719; 0.9927 0.5011 0.5252; 0.9972 0.7394 0.2796; 0.2336 0.2488 0.5209; 0.2388 0.7433 0.5318; 0.5168 0.2383 0.2812; 0.5141 0.2509 0.7831; 0.5095 0.5039 0.0118; 0.5169 0.7372 0.2664; 0.7673 0.0043 0.7701; 0.7236 0.2315 0.0292; 0.7431 0.2428 0.5323; 0.7332 0.7533 0.0182", "Zr": "0.0053 0.2508 0.2788; 0.9999 0.5183 0.0136; 0.0080 0.7432 0.7705; 0.2509 0.0132 0.2806; 0.2581 0.0093 0.7776; 0.2291 0.2449 0.0151; 0.2575 0.5007 0.7674; 0.2589 0.7530 0.0071; 0.4781 0.0065 0.0372; 0.4912 0.0158 0.5384; 0.7648 0.0050 0.2841; 0.7590 0.5110 0.2798; 0.7599 0.5059 0.7743; 0.7467 0.7542 0.5202", "O": "0.1423 0.1353 0.1523; 0.1017 0.1181 0.3932; 0.1508 0.1093 0.6367; 0.1116 0.1348 0.8820; 0.0802 0.3775 0.1315; 0.1389 0.3640 0.3975; 0.0873 0.3592 0.6328; 0.1576 0.3729 0.8856; 0.1324 0.6597 0.1315; 0.1001 0.6319 0.4027; 0.1341 0.6057 0.6408; 0.1130 0.6216 0.8877; 0.1852 0.8744 0.3955; 0.0880 0.8563 0.6293; 0.1528 0.8699 0.8881; 0.3909 0.1374 0.1659; 0.3506 0.1178 0.4236; 0.4063 0.1201 0.6796; 0.3484 0.1331 0.9147; 0.3960 0.3601 0.3635; 0.3345 0.3646 0.6370; 0.4206 0.3931 0.8696; 0.4108 0.6284 0.1380; 0.3694 0.6714 0.3932; 0.3648 0.6246 0.6458; 0.3567 0.6198 0.9029; 0.3211 0.8969 0.1295; 0.3400 0.8901 0.6231; 0.3911 0.8939 0.8925; 0.6364 0.1004 0.1560; 0.6103 0.1130 0.4070; 0.6481 0.1106 0.6524; 0.5940 0.1259 0.9141; 0.5804 0.3511 0.1298; 0.6645 0.3543 0.3807; 0.6093 0.3504 0.6475; 0.6664 0.3652 0.8910; 0.6527 0.6119 0.1354; 0.6213 0.6144 0.3756; 0.6604 0.6186 0.6377; 0.6201 0.6112 0.8931; 0.5716 0.8477 0.1104; 0.6747 0.8500 0.3556; 0.5940 0.8639 0.5930; 0.6673 0.8777 0.8799; 0.8729 0.1562 0.1569; 0.8595 0.1340 0.4079; 0.9018 0.1350 0.6512; 0.8432 0.1450 0.8926; 0.9083 0.3996 0.3593; 0.8444 0.3902 0.6148; 0.9180 0.4054 0.8636; 0.9004 0.6145 0.1638; 0.8606 0.6354 0.4039; 0.8971 0.6305 0.6537; 0.8605 0.6395 0.9097; 0.8337 0.8743 0.1350; 0.9228 0.8928 0.3779; 0.8380 0.9004 0.6133; 0.9064 0.8876 0.8516", "F": "0.0870 0.8925 0.1825; 0.3398 0.3911 0.0949; 0.4409 0.9121 0.3467; 0.8223 0.3973 0.1026"}}, "run_times": ["tighter r²SCAN+rVV10 relaxations of the phases in our DFT code, 13 runs (96 atoms): 88 to 297 s each on 8 vCPUs (AMD EPYC, Intel Xeon).", "one route's r²SCAN+rVV10 relaxations and elastic bands in our DFT code, with starts and steps from PET-MAD, 4 runs (96 atoms): 664 to 3,500 s each on 8 vCPUs (Intel Xeon).", "a search for paths with PET-MAD, and its r²SCAN+rVV10 saddles in our DFT code, 2 runs (96 atoms): 1,068 to 1,486 s each on 16 vCPUs (AMD EPYC, Intel Xeon).", "r²SCAN+rVV10 single points in our DFT code, with a search for lower electronic states and Bader charges (96 atoms): 3,367 s on 8 vCPUs (Intel Xeon).", "the phases, bands and saddle relaxed again in r²SCAN, in our DFT code, with steps from PET-MAD (96 atoms): 1,304 s on 8 vCPUs (AMD EPYC).", "tighter r²SCAN relaxations of the phases in our DFT code (96 atoms): 1,007 s on 8 vCPUs (Intel Xeon).", "r²SCAN single points in our DFT code, with a search for lower electronic states (96 atoms): 1,824 s on 8 vCPUs (Intel Xeon).", "the phases, bands and saddle relaxed again in PBEsol, in our DFT code, with steps from PET-MAD (96 atoms): 3,772 s on 8 vCPUs (Intel Xeon).", "tighter PBEsol relaxations of the phases in our DFT code (96 atoms): 547 s on 8 vCPUs (Intel Xeon).", "PBEsol single points in our DFT code, with a search for lower electronic states (96 atoms): 444 s on 8 vCPUs (Intel Xeon).", "the phases, bands and saddle relaxed again in LDA, in our DFT code, with steps from PET-MAD (96 atoms): 2,030 s on 8 vCPUs (Intel Xeon).", "tighter LDA relaxations of the phases in our DFT code (96 atoms): 410 s on 8 vCPUs (Intel Xeon).", "LDA single points in our DFT code, with a search for lower electronic states (96 atoms): 465 s on 8 vCPUs (Intel Xeon).", "HSE06 single points in our DFT code, with a search for lower electronic states (96 atoms): 76 s on one H100.", "r²SCAN+rVV10 single points in our DFT code, with a search for lower electronic states and Berry phases (96 atoms): 2,111 s on 8 vCPUs (Intel Xeon).", "r²SCAN single points in our DFT code, with a search for lower electronic states and Berry phases (96 atoms): 3,326 s on 8 vCPUs (Intel Xeon).", "PBEsol single points in our DFT code, with a search for lower electronic states and Berry phases (96 atoms): 546 s on 8 vCPUs (Intel Xeon).", "LDA single points in our DFT code, with a search for lower electronic states and Berry phases (96 atoms): 841 s on 8 vCPUs (Intel Xeon).", "r²SCAN+rVV10 single points in our DFT code, with a search for lower electronic states, 2 runs (96 atoms): 312 to 391 s each on 8 vCPUs (Intel Xeon)."]}